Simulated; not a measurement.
{"formula": "AgZnCrF6", "space_group": "P-31c", "property": "infrared spectrum", "method": {"name": "r²SCAN+U (U = 1 eV on Cr), from the harmonic vibrations at Γ and the Born charges, with those charges from Berry phases, and with the electronic permittivity in HSE06", "program": "dft", "known_error": "In our tests of r²SCAN on 200 measured infrared and Raman lines of 41 crystals, half of the frequencies were within 1.6% and nine in ten within 7%, soft ones worst, but no intensity was compared with a measurement; none of those tests was on a magnet."}, "notes": ["In our tests HSE06's electronic permittivity was 5% below the measured one in MnO, and 7 to 25% below PBEsol+U's in four oxides.", "By symmetry, the optical modes are 3A1g + 8Eg, seen in Raman spectra alone; 5A2u + 9Eu, seen in infrared spectra alone; and 4A1u + 5A2g, seen in neither.", "Only a few kinds of bond are examined in naming a mode's motion, so it may also stretch others.", "The lines are at their harmonic, transverse frequencies. Stability away from Γ wasn't calculated. Intensities are areas, averaged over directions and for a mole of the formula as it's written. A relative one has the largest as 100, and is null where symmetry forbids the line. Brackets give the direction of the field that is absorbed. Only the main shares of the kinetic energy are given.", "The remaining notes are on the crystal's structure and ground state.", "In our tests on five chlorides and bromides, the gap in r²SCAN with a U was up to 1.5 eV too narrow. We have tested no fluoride, whose gap may be several eV too narrow.", "r²SCAN+U can choose the wrong magnetic order, or give one to a crystal that really has none."], "caution": "The crystal's structure or ground state is in some doubt; see the notes after the results.", "structure": {"cell": {"a": 5.269, "c": 10.246}, "sites": [["Ag", "2b", 0, 0, 0], ["Zn", "2c", "1/3", "2/3", 0.25], ["Cr", "2d", "2/3", "1/3", 0.25], ["F", "12i", 0.0166, 0.3766, 0.647]], "relaxed_in": "r²SCAN+U (U = 1 eV on Cr)", "starting_structure": "a calculated one from the Alexandria database"}, "values": {"infrared_active_lines": 14, "strongest_line_cm-1": 506, "its_intensity_km_per_mol": 776, "total_intensity_km_per_mol": 2127, "highest_polar_longitudinal_frequency_cm-1": 592, "lines": [{"frequency_cm-1": 49, "symmetry": "Eg", "relative_intensity": null, "raman_active": true, "kinetic_energy": "F 50%, Zn 28%, Cr 22%"}, {"frequency_cm-1": 72, "symmetry": "A2g", "relative_intensity": null, "raman_active": false, "kinetic_energy": "F 56%, Zn 25%, Cr 19%"}, {"frequency_cm-1": 74, "symmetry": "Eu (⊥ c)", "relative_intensity": 0, "raman_active": false, "kinetic_energy": "Ag 98%"}, {"frequency_cm-1": 82, "symmetry": "A2u (∥ c)", "relative_intensity": 5, "raman_active": false, "kinetic_energy": "F 48%, Ag 43%"}, {"frequency_cm-1": 95, "symmetry": "Eu (⊥ c)", "relative_intensity": 7, "raman_active": false, "kinetic_energy": "Ag 67%, F 19%"}, {"frequency_cm-1": 107, "symmetry": "A1u", "relative_intensity": null, "raman_active": false, "kinetic_energy": "Ag 98%"}, {"frequency_cm-1": 124, "symmetry": "A2g", "relative_intensity": null, "raman_active": false, "kinetic_energy": "Zn 59%, F 26%, Cr 15%"}, {"frequency_cm-1": 127, "symmetry": "Eu (⊥ c)", "relative_intensity": 0, "raman_active": false, "kinetic_energy": "F 93%"}, {"frequency_cm-1": 130, "symmetry": "A2u (∥ c)", "relative_intensity": 0, "raman_active": false, "kinetic_energy": "Zn 66%, Ag 15%"}, {"frequency_cm-1": 134, "symmetry": "Eg", "relative_intensity": null, "raman_active": true, "kinetic_energy": "F 96%"}, {"frequency_cm-1": 201, "symmetry": "Eu (⊥ c)", "relative_intensity": 18, "raman_active": false, "kinetic_energy": "F 74%, Zn 26%"}, {"frequency_cm-1": 204, "symmetry": "A1u", "relative_intensity": null, "raman_active": false, "kinetic_energy": "F 99%"}, {"frequency_cm-1": 206, "symmetry": "A2u (∥ c)", "relative_intensity": 2, "raman_active": false, "kinetic_energy": "F 69%, Cr 21%"}, {"frequency_cm-1": 206, "symmetry": "Eg", "relative_intensity": null, "raman_active": true, "kinetic_energy": "F 72%, Zn 28%"}, {"frequency_cm-1": 210, "symmetry": "A2g", "relative_intensity": null, "raman_active": false, "kinetic_energy": "F 74%, Cr 26%"}, {"frequency_cm-1": 210, "symmetry": "A1g", "relative_intensity": null, "raman_active": true, "kinetic_energy": "F 100%"}, {"frequency_cm-1": 251, "symmetry": "Eg", "relative_intensity": null, "raman_active": true, "kinetic_energy": "F 72%, Zn 21%", "motion": "stretches Zn–F"}, {"frequency_cm-1": 259, "symmetry": "Eu (⊥ c)", "relative_intensity": 12, "raman_active": false, "kinetic_energy": "F 55%, Zn 30%", "motion": "stretches Zn–F"}, {"frequency_cm-1": 273, "symmetry": "Eg", "relative_intensity": null, "raman_active": true, "kinetic_energy": "F 75%, Cr 16%"}, {"frequency_cm-1": 275, "symmetry": "Eu (⊥ c)", "relative_intensity": 0, "raman_active": false, "kinetic_energy": "F 87%"}, {"frequency_cm-1": 331, "symmetry": "A2u (∥ c)", "relative_intensity": 8, "raman_active": false, "kinetic_energy": "F 86%", "motion": "stretches Zn–F"}, {"frequency_cm-1": 340, "symmetry": "A2g", "relative_intensity": null, "raman_active": false, "kinetic_energy": "F 88%", "motion": "stretches Zn–F"}, {"frequency_cm-1": 378, "symmetry": "Eg", "relative_intensity": null, "raman_active": true, "kinetic_energy": "F 83%", "motion": "stretches Zn–F"}, {"frequency_cm-1": 382, "symmetry": "Eu (⊥ c)", "relative_intensity": 61, "raman_active": false, "kinetic_energy": "F 82%", "motion": "stretches Zn–F"}, {"frequency_cm-1": 420, "symmetry": "Eg", "relative_intensity": null, "raman_active": true, "kinetic_energy": "F 99%", "motion": "stretches Cr–F"}, {"frequency_cm-1": 423, "symmetry": "A1g", "relative_intensity": null, "raman_active": true, "kinetic_energy": "F 100%", "motion": "stretches Zn–F"}, {"frequency_cm-1": 423, "symmetry": "A1u", "relative_intensity": null, "raman_active": false, "kinetic_energy": "F 99%", "motion": "stretches Zn–F"}, {"frequency_cm-1": 428, "symmetry": "Eu (⊥ c)", "relative_intensity": 7, "raman_active": false, "kinetic_energy": "F 99%", "motion": "stretches Cr–F"}, {"frequency_cm-1": 501, "symmetry": "Eg", "relative_intensity": null, "raman_active": true, "kinetic_energy": "F 54%, Cr 46%", "motion": "stretches Cr–F"}, {"frequency_cm-1": 506, "symmetry": "Eu (⊥ c)", "relative_intensity": 100, "raman_active": false, "kinetic_energy": "F 56%, Cr 43%", "motion": "stretches Cr–F"}, {"frequency_cm-1": 513, "symmetry": "A2u (∥ c)", "relative_intensity": 54, "raman_active": false, "kinetic_energy": "F 54%, Cr 44%", "motion": "stretches Cr–F"}, {"frequency_cm-1": 517, "symmetry": "A1u", "relative_intensity": null, "raman_active": false, "kinetic_energy": "F 100%", "motion": "stretches Cr–F"}, {"frequency_cm-1": 518, "symmetry": "A1g", "relative_intensity": null, "raman_active": true, "kinetic_energy": "F 100%", "motion": "stretches Cr–F"}, {"frequency_cm-1": 582, "symmetry": "A2g", "relative_intensity": null, "raman_active": false, "kinetic_energy": "F 57%, Cr 40%", "motion": "stretches Cr–F"}]}, "ground_state": {"method": "r²SCAN+U", "program": "dft", "energy_above_hull_meV_per_atom": 23, "magnetic_order": "ferromagnetic", "kind_of_order_is_decided_in_this_method": false}, "notes_on_the_results": {"notes": ["The Born charges, as means over directions and each element's atoms, are 1.40 for Ag, 2.23 for Zn, 3.03 for Cr and −1.11 for F. A line's dipole needn't follow from the mean Born charges, since their principal values run from 1.68 to 2.50 for Zn and from −1.66 to −0.56 for F.", "The remaining notes are on the crystal's structure and ground state.", "The magnetic order is undecided, since the lowest states are too close to rank with confidence.", "The gap depends on the order: in r²SCAN+U and on the same k-points, another state, with opposed spins and no net moment, has a gap that is 0.10 eV wider."]}, "run_times": {"this_property": ["r²SCAN+U finite-difference Γ-point phonons with their ground state (18 atoms, 48 k-points, spin-polarised): 94 s on 16 vCPUs (AMD EPYC).", "r²SCAN+U single point with Berry-phase polarisation (18 atoms, 75 k-points, spin-polarised): 17 s on 4 vCPUs (AMD EPYC).", "r²SCAN+U single point with Berry-phase polarisation, 9 runs (18 atoms, 75 k-points, spin-polarised): 14 to 20 s each on 16 vCPUs (AMD EPYC), summing to 2.6 min.", "HSE06 single point (18 atoms, 12 k-points, spin-polarised): 17 s on 16 vCPUs (AMD EPYC).", "HSE06 DFPT permittivity and Born charges with their ground state (18 atoms, 12 k-points, further k-points of its own for the field's response, spin-polarised): 2.7 min on 16 vCPUs (AMD EPYC).", "Together these used 1.9 vCPU-hours."]}}